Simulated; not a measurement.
{"property": "hyperfine couplings of a paramagnetic defect, as ESR and ENDOR would see them", "host": "wurtzite GaN", "formula": "GaN", "defect": "Ga on a site of N", "symbol": "Ga_N", "charge": 2, "spin_S": "1", "method": "Every coupling is calculated by DFT, and not measured, in the plane-wave PAW program VASP 6.6.1 (a patched build), with the tensors as in Szász, Hornos, Marsman and Gali (Phys. Rev. B 88, 075202). Each is under its method's name: the screened hybrid HSE06; DD-PBE0, an unscreened hybrid with a share of 1/ε∞ = 0.184 of exact exchange (with ε∞ from r²SCAN in our DFT code); the meta-GGA r²SCAN; or the GGA PBEsol. With less exact exchange a trapped carrier tends to spread further. The cell has 156 sites, on r²SCAN's lattice from our DFT code, with the Γ point alone, a cutoff of 405 eV and the PAW files Ga_d_GW and N. The starting structure and the spin came from an earlier search over sites, shapes and spins, in r²SCAN and HSE06 in our DFT code. HSE06 relaxed it at that spin, aiming at forces under 0.05 eV/Å. Each method was then made self-consistent at that one structure and spin, from HSE06's orbitals. To show the one k-point's error, which is probably smaller in the hybrids, PBEsol was also run on a 2×2×2 Monkhorst–Pack mesh. The contact term includes VASP's perturbative term for the core's polarisation at N, which VASP finds with a GGA's potential in every method. It leaves out the frozen core's polarisation at Ga. No zero-field splitting is given, since this method can't give one for spins on heavier atoms or on separate anions. The calculation is scalar-relativistic, with no spin–orbit coupling, and so has no g shift and no orbital term. It has no vibrations either. Nuclear spins, moments and abundances are from EasySpin's table, after Stone (IAEA INDC(NDS)-0658 and 0650).", "lab_check": "For nuclei other than transition-metal guests' own, the method passed its check against 73 measured couplings of 45 centres: HSE06's median error in a coupling's size was 7%, with 65 within 30%. DD-PBE0's was 7%, r²SCAN's 10% and PBEsol's 19%. HSE06's median error in 16 measured quadrupole couplings' sizes was 8%, and 58 of 71 centres had the point group of their source's model. Signs weren't checked, and many of the measured values were read from abstracts or from others' tables. Another 8 measured centres have no finished calculation.", "known_error": "In tests in HSE06 on a few centres, the largest coupling of the atom with the most spin changed by up to 7% in a cell twice as large (5 centres, in SiC, AlN, Si₃N₄ and HfO₂), by up to 3% with a higher cutoff and finer grids (9 centres), and by under 1% when relaxed further (10). In the first two of those tests, weaker couplings changed by up to 11% and 6%. All of those were at the Γ point. For five more centres in smaller cells of InGaZnO₄, In₂O₃ and ZnO, three of them at a mean-value point, the higher cutoff and finer grids changed none by over 4%. In narrower gaps the spin reaches further, and the errors are larger: for Se⁺ in Si, in PBEsol, 512 sites on a mesh changed the nearest Si's coupling by about 20%, and a weaker one by over a factor of two. Each PAW file was tested on a few small radicals or free ions, against all-electron X2C in PySCF in the same functional, with the coupling's operator by our own code. Each isotope below has VASP's error in a for the worst test with s-like spin, and for the worst with pure p or d spin, whose a comes from polarisation alone, where there was such a test. Those errors are percentages of the all-electron HSE06 value, and a positive one lies on the side away from zero. With p or d spin, much of r²SCAN's and PBEsol's difference from HSE06 in a is this error in the core's treatment, so b and the atoms' spins compare the functionals more fairly. The field gradients weren't tested in that way. Quadrupole couplings of B, Zn, Ga, Ge and In may be somewhat off. Searching 47 defects again, with three times the random moves, found a state that was over 0.1 eV lower at 5 of their 154 stable charges (3%), all in oxides.", "definitions": "Couplings are for H = S·A·I, with the state's whole spin S, and include the sign of the isotope's magnetic moment. The isotropic part a is the contact term. The axial part b is half of the dipolar principal value of largest size, so an axial tensor has a + 2b along its axis and a − b across it. At g = 2, 28.0 MHz splits a line by 1 mT. Vzz is the electric field gradient's principal value of largest size, and η is |Vxx − Vyy|/|Vzz|. In the methods other than HSE06, b and Vzz are from the principal values whose axes lie nearest to HSE06's. An atom's spin is the net spin, in electrons, of all the space that is nearer to it than to any other atom, so a vacancy's is shared among its neighbours. The parts by angular momentum are those within its PAW sphere, which misses much of a diffuse orbital and can take in some of a neighbour's. Places are in Å from the defect's middle. They and the axes are in the Cartesian frame of the primitive cell below. A small v is a vacancy.", "notes": ["Another state, with S = 0, was relaxed too, and in HSE06 lies 0.27 eV above this one."], "structure_in_HSE06": {"in_words": "One Ga lies on a 4-fold site of N, with 4 Ga at 2.37 to 2.59 Å.", "atoms_as_element_x_y_z_spin": ["Ga 0.00 0.00 0.00 0.75", "Ga 1.92 1.10 0.84 0.17", "Ga -0.01 -2.22 0.83 0.17", "Ga -1.93 1.10 0.83 0.17", "Ga -0.01 0.00 -2.59 0.00"]}, "spin_on_all_atoms_by_element": {"HSE06": {"Ga": 1.33, "N": 0.67}, "DD-PBE0": {"Ga": 1.32, "N": 0.68}, "r²SCAN": {"Ga": 1.28, "N": 0.72}, "PBEsol": {"Ga": 1.27, "N": 0.73}, "PBEsol on the mesh": {"Ga": 1.27, "N": 0.73}}, "isotopes": {"⁶⁹Ga": {"I": "3/2", "γ/2π_MHz/T": 10.248, "Q_barn": 0.171, "natural_abundance_percent": 60.108, "tests_on_radicals": {"with s-like spin": {"all_electron_a_in_HSE06_MHz": 1783, "VASP's_error_percent": {"HSE06": -1, "r²SCAN": -3, "PBEsol": 0}}, "with pure p spin": {"all_electron_a_in_HSE06_MHz": -310, "VASP's_error_percent": {"HSE06": 22, "r²SCAN": 31, "PBEsol": 5}}, "VASP's_error_in_b_in_HSE06_percent": -2}}, "¹⁴N": {"I": "1", "γ/2π_MHz/T": 3.078, "Q_barn": 0.02044, "natural_abundance_percent": 99.632, "tests_on_radicals": {"with s-like spin": {"all_electron_a_in_HSE06_MHz": 127, "VASP's_error_percent": {"HSE06": 2, "r²SCAN": 13, "PBEsol": 5}}, "with pure p spin": {"all_electron_a_in_HSE06_MHz": 26.2, "VASP's_error_percent": {"HSE06": 6, "r²SCAN": 67, "PBEsol": 22}}, "VASP's_error_in_b_in_HSE06_percent": 3}}}, "about_the_shells": "No symmetry was imposed on the runs. The approximate point group has those of the crystal's operations that keep the nearby atoms within 0.07 Å (0.2 Å in a flexible network, if its bonds match), and the main spins and their couplings within 15%, in HSE06 or on a mesh if one was run. Spins and tensors are averaged over it, since the supercell and its k-point often have less symmetry than the defect. Where they split like nuclei by more than that, the group found is too low. A shell is the nuclei of one element that lie about as far from the defect's middle and whose principal values match within about 5% of the largest, by symmetry or by chance. Its values are their mean, and its place, neighbours and axis are those of one of them. Only the defect's own atoms, those with the most spin and the most strongly coupled are given, and none that lies nearly as close to the defect's image in the next cell. The values are for one frozen structure, whose spin can be gathered on fewer atoms than ESR finds. A real centre that hops or tunnels between like distortions shows their average, and one on another of the host's sites may differ.", "approximate_point_group": "C3v", "shells": [{"nucleus": "⁶⁹Ga", "count": 1, "role": "the defect's own and the one with the most spin in HSE06", "place_Å": "0.00 0.00 0.00", "neighbours": "4 Ga at 2.37 to 2.59 Å", "spin_on_each_atom": {"HSE06": 0.749, "DD-PBE0": 0.735, "r²SCAN": 0.724, "PBEsol": 0.685, "PBEsol on the mesh": 0.683}, "spin_in_its_sphere_in_HSE06": {"s": -0.006, "p": 0.515, "d": 0.007}, "isotropic_a_MHz": {"HSE06": -205, "DD-PBE0": -190}, "axial_b_MHz": {"HSE06": -77.2, "DD-PBE0": -76.0, "r²SCAN": -76.3, "PBEsol": -70.2, "PBEsol on the mesh": -70.1}, "principal_values_in_HSE06_MHz": [-360, -128, -128], "axis_of_b_in_HSE06": "0.00 0.00 1.00", "quadrupole_coupling_eQVzz/h_MHz": {"HSE06": 97.4, "DD-PBE0": 96.2, "r²SCAN": 94.8, "PBEsol": 90.6, "PBEsol on the mesh": 90.1}, "η_in_HSE06": 0.0}, {"nucleus": "⁶⁹Ga", "count": 3, "place_Å": "1.92 1.10 0.84", "from_the_nearest_atom_with_the_most_spin_Å": 2.37, "neighbours": "3 N at 1.90 to 1.92 Å and 1 Ga at 2.37 Å", "spin_on_each_atom": {"HSE06": 0.174, "DD-PBE0": 0.171, "r²SCAN": 0.166, "PBEsol": 0.164, "PBEsol on the mesh": 0.163}, "spin_in_its_sphere_in_HSE06": {"s": 0.014, "p": 0.09, "d": 0.022}, "isotropic_a_MHz": {"HSE06": 111, "DD-PBE0": 111, "r²SCAN": 106, "PBEsol": 124, "PBEsol on the mesh": 125}, "axial_b_MHz": {"HSE06": 32.4, "DD-PBE0": 32.1, "r²SCAN": 32.1, "PBEsol": 30.2, "PBEsol on the mesh": 30.1}, "principal_values_in_HSE06_MHz": [176, 79.4, 78.5], "axis_of_b_in_HSE06": "0.81 0.47 0.36", "quadrupole_coupling_eQVzz/h_MHz": {"HSE06": 42.4, "DD-PBE0": 41.7, "r²SCAN": 39.4, "PBEsol": 38.8, "PBEsol on the mesh": 39.1}, "η_in_HSE06": 0.2}, {"nucleus": "⁶⁹Ga", "count": 6, "place_Å": "4.86 0.93 0.76", "from_the_nearest_atom_with_the_most_spin_Å": 5.01, "neighbours": "4 N at 1.92 to 1.95 Å", "spin_on_each_atom": {"HSE06": 0.007, "DD-PBE0": 0.008, "r²SCAN": 0.008, "PBEsol": 0.009, "PBEsol on the mesh": 0.009}, "spin_in_its_sphere_in_HSE06": {"s": 0.002, "p": 0.004, "d": 0.003}, "isotropic_a_MHz": {"HSE06": 13.6, "DD-PBE0": 14.7, "r²SCAN": 15.8, "PBEsol": 19.4, "PBEsol on the mesh": 22.4}, "axial_b_MHz": {"HSE06": 1.82, "DD-PBE0": 1.89, "r²SCAN": 2.02, "PBEsol": 2.07, "PBEsol on the mesh": 2.05}, "principal_values_in_HSE06_MHz": [17.2, 12.0, 11.5], "axis_of_b_in_HSE06": "0.69 0.61 0.40", "quadrupole_coupling_eQVzz/h_MHz": {"HSE06": -9.5, "DD-PBE0": -9.42, "r²SCAN": -9.24, "PBEsol": -9.08, "PBEsol on the mesh": -9.07}, "η_in_HSE06": 0.54}, {"nucleus": "¹⁴N", "count": 6, "place_Å": "-1.64 2.84 0.10", "from_the_nearest_atom_with_the_most_spin_Å": 3.28, "neighbours": "4 Ga at 1.91 to 1.96 Å", "spin_on_each_atom": {"HSE06": 0.076, "DD-PBE0": 0.076, "r²SCAN": 0.08, "PBEsol": 0.078, "PBEsol on the mesh": 0.077}, "spin_in_its_sphere_in_HSE06": {"s": 0.006, "p": 0.05}, "isotropic_a_MHz": {"HSE06": 7.37, "DD-PBE0": 7.19, "r²SCAN": 8.51, "PBEsol": 6.79, "PBEsol on the mesh": 7.32}, "core's_part_of_a_in_HSE06_MHz": -1.83, "axial_b_MHz": {"HSE06": 1.97, "DD-PBE0": 1.98, "r²SCAN": 2.1, "PBEsol": 1.95, "PBEsol on the mesh": 1.89}, "principal_values_in_HSE06_MHz": [11.3, 5.41, 5.38], "axis_of_b_in_HSE06": "-0.47 0.88 -0.04", "quadrupole_coupling_eQVzz/h_MHz": {"HSE06": 0.51, "DD-PBE0": 0.51, "r²SCAN": 0.5, "PBEsol": 0.47, "PBEsol on the mesh": 0.48}, "η_in_HSE06": 0.25}, {"nucleus": "¹⁴N", "count": 3, "place_Å": "1.62 0.93 2.73", "from_the_nearest_atom_with_the_most_spin_Å": 3.3, "neighbours": "4 Ga at 1.92 to 1.96 Å", "spin_on_each_atom": {"HSE06": 0.036, "DD-PBE0": 0.037, "r²SCAN": 0.037, "PBEsol": 0.037, "PBEsol on the mesh": 0.037}, "spin_in_its_sphere_in_HSE06": {"s": 0.003, "p": 0.023}, "isotropic_a_MHz": {"HSE06": 3.49, "DD-PBE0": 3.44, "r²SCAN": 4.05, "PBEsol": 3.33, "PBEsol on the mesh": 3.49}, "core's_part_of_a_in_HSE06_MHz": -0.86, "axial_b_MHz": {"HSE06": 1.04, "DD-PBE0": 1.05, "r²SCAN": 1.1, "PBEsol": 1.0, "PBEsol on the mesh": 0.97}, "principal_values_in_HSE06_MHz": [5.57, 2.47, 2.42], "axis_of_b_in_HSE06": "0.51 0.29 0.81", "quadrupole_coupling_eQVzz/h_MHz": {"HSE06": -0.47, "DD-PBE0": -0.47, "r²SCAN": -0.47, "PBEsol": -0.45, "PBEsol on the mesh": -0.44}, "η_in_HSE06": 0.73}, {"nucleus": "¹⁴N", "count": 3, "place_Å": "-1.64 0.94 -2.52", "from_the_nearest_atom_with_the_most_spin_Å": 3.15, "neighbours": "4 Ga at 1.89 to 2.00 Å", "spin_on_each_atom": {"HSE06": 0.012, "DD-PBE0": 0.012, "r²SCAN": 0.013, "PBEsol": 0.014, "PBEsol on the mesh": 0.014}, "spin_in_its_sphere_in_HSE06": {"s": 0.001, "p": 0.004}, "isotropic_a_MHz": {"HSE06": 1.27, "DD-PBE0": 1.3, "r²SCAN": 1.42, "PBEsol": 1.39, "PBEsol on the mesh": 1.52}, "core's_part_of_a_in_HSE06_MHz": -0.15, "axial_b_MHz": {"HSE06": 0.26, "DD-PBE0": 0.27, "r²SCAN": 0.31, "PBEsol": 0.3, "PBEsol on the mesh": 0.28}, "principal_values_in_HSE06_MHz": [1.8, 1.03, 1.0], "axis_of_b_in_HSE06": "0.56 -0.32 0.77", "quadrupole_coupling_eQVzz/h_MHz": {"HSE06": -0.68, "DD-PBE0": -0.67, "r²SCAN": -0.66, "PBEsol": -0.63, "PBEsol on the mesh": -0.61}, "η_in_HSE06": 0.88}, {"nucleus": "¹⁴N", "count": 6, "place_Å": "-3.20 5.55 0.11", "from_the_nearest_atom_with_the_most_spin_Å": 6.41, "neighbours": "4 Ga at 1.92 to 1.95 Å", "spin_on_each_atom": {"HSE06": 0.008, "DD-PBE0": 0.009, "r²SCAN": 0.01, "PBEsol": 0.011, "PBEsol on the mesh": 0.011}, "spin_in_its_sphere_in_HSE06": {"s": 0.001, "p": 0.006}, "isotropic_a_MHz": {"HSE06": 0.84, "DD-PBE0": 0.86, "r²SCAN": 1.08, "PBEsol": 0.99, "PBEsol on the mesh": 1.31}, "core's_part_of_a_in_HSE06_MHz": -0.21, "axial_b_MHz": {"HSE06": 0.23, "DD-PBE0": 0.24, "r²SCAN": 0.27, "PBEsol": 0.28, "PBEsol on the mesh": 0.26}, "principal_values_in_HSE06_MHz": [1.3, 0.61, 0.61], "axis_of_b_in_HSE06": "-0.39 0.92 -0.08", "quadrupole_coupling_eQVzz/h_MHz": {"HSE06": -0.17, "DD-PBE0": -0.16, "r²SCAN": -0.16, "PBEsol": -0.14, "PBEsol on the mesh": -0.15}, "η_in_HSE06": 0.92}], "agreement_between_methods": {"about": "Each is against HSE06. The overlap is 1 − Σ|s − s′|/Σ(|s| + |s′|) over all atoms, and is 1 where their spins are the same. The counts and the mean are over the shells above that have a principal value of 5 MHz or more in HSE06, and the mean is of the changes' sizes, in the principal value whose axis lies nearest to that of HSE06's largest.", "DD-PBE0": {"overlap_of_the_atoms'_spins": 0.99, "shells_with_the_same_sign_of_a": "5 of 5", "same_strongest_shell": true, "mean_change_in_the_largest_principal_value_percent": 3}, "r²SCAN": {"overlap_of_the_atoms'_spins": 0.97, "shells_with_the_same_sign_of_a": "5 of 5", "same_strongest_shell": true, "mean_change_in_the_largest_principal_value_percent": 9}, "PBEsol": {"overlap_of_the_atoms'_spins": 0.95, "shells_with_the_same_sign_of_a": "5 of 5", "same_strongest_shell": true, "mean_change_in_the_largest_principal_value_percent": 19}}, "host_crystal": {"space_group": "P6_3mc", "primitive_cell_Å": ["3.1839 0.0000 0.0000", "-1.5920 2.7574 0.0000", "0.0000 0.0000 5.1846"], "supercell_matrix": [[3, -1, 1], [-2, -3, 2], [1, -2, -2]], "nearest_image_Å": 12.6}, "run_times": ["a rough start in PBEsol or PBEsol+U, an HSE06 relaxation, and the couplings in HSE06 and then in the three other methods, and in PBEsol on a mesh, in VASP (156 atoms): 6,478 s on 32 vCPUs (AMD EPYC).", "a rough start in PBEsol or PBEsol+U and an HSE06 relaxation of the other state, in VASP (156 atoms): 4,033 s on 32 vCPUs (AMD EPYC)."]}